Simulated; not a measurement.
{"formula": "KLiSnTe2", "space_group": "C2/m", "property": "relaxed structure and formation energy", "method": {"name": "r²SCAN+rVV10", "program": "dft"}, "notes": ["DFT took every step of the relaxation. No distortion of lower symmetry was looked for, except any that an order of spins or orbitals brings, so the crystal may be unstable against one.", "The values with spin–orbit coupling rest on a further run, with no atom moved. All the others leave it out.", "The hull is built from a list of measured and predicted phases of these elements, in the same method. Most of those were relaxed by a learned potential and then loosely by DFT, which in a few left the potential's cell as it was.", "A label such as Te1 counts that element's sites, in the structure's order.", "The formation energy is relative to bcc K, bcc Li, grey Sn and trigonal Te.", "Our list of phases has no other structure of this formula, so none was compared.", "The gap in r²SCAN+rVV10 is typically 20 to 30% too narrow, by our tests."], "caution": "Some of these results are doubtful; see the notes after them.", "values": {"formation_energy_eV_per_atom": -0.828, "energy_above_hull_meV_per_atom": 42, "cohesive_energy_eV_per_atom": 3.03, "band_gap_eV": 1.28, "gap_is_direct": false, "least_direct_gap_eV": 1.42, "density_g_per_cm3": 4.2, "volume_Å3_per_atom": 33.21, "magnetic_order": "none", "formation_energy_with_spin_orbit_eV_per_atom": -0.821, "band_gap_with_spin_orbit_eV": 1.22, "least_direct_gap_with_spin_orbit_eV": 1.26, "dimensions_of_bonding": 3, "is_polar": false, "nearest_neighbours_Å": {"Li–Te": 2.74, "Sn–Te": 2.93, "K–Te": 3.64}, "neighbours": {"K": "7 Te (6 at 3.64 to 3.70 and 1 at 4.35 Å), 4 Li (2 at 4.06, 1 at 4.21 and 1 at 4.29 Å), 2 Sn at 4.14 Å and 3 K (1 at 4.32 and 2 at 4.37 Å) [1 more Te at 5.08 Å]", "Li": "4 Te (2 at 2.74, 1 at 2.76 and 1 at 2.88 Å), 2 Li at 3.14 Å and 2 Sn at 3.44 Å [LiTe₄ tetrahedron, angles 105 to 112°]", "Sn": "3 Te (1 at 2.93 and 2 at 2.94 Å), 1 Sn at 3.11 Å and 2 Li at 3.44 Å", "Te1": "1 Li at 2.88 Å, 2 Sn at 2.94 Å and 3 K (2 at 3.67 and 1 at 4.35 Å)", "Te2": "3 Li (2 at 2.74 and 1 at 2.76 Å), 1 Sn at 2.93 Å and 4 K (2 at 3.64 and 2 at 3.70 Å)"}, "lowest_mixture_of_other_formulas": [{"formula": "K3SnTe3", "space_group": "P2_1/c", "share_of_atoms": 0.467, "formation_energy_eV_per_atom": -0.986, "structure_is_from": "the Materials Project"}, {"formula": "Li2Te", "space_group": "Fm-3m", "share_of_atoms": 0.3, "formation_energy_eV_per_atom": -1.178, "structure_is_from": "the Materials Project"}, {"formula": "SnTe", "space_group": "Fm-3m", "share_of_atoms": 0.2, "formation_energy_eV_per_atom": -0.283, "structure_is_from": "the Materials Project"}, {"formula": "Sn", "share_of_atoms": 0.033}], "energy_above_that_mixture_meV_per_atom": 42}, "structure": {"cell": {"a": 14.948, "b": 4.365, "c": 11.066, "beta": 113.1}, "sites": [["K", "4i", 0.1049, 0, 0.201], ["Li", "4i", 0.2023, 0, 0.8918], ["Sn", "4i", 0.4358, 0, 0.3502], ["Te", "4i", 0.1869, 0, 0.6239], ["Te", "4i", 0.3939, 0, 1.068]], "relaxed_in": "r²SCAN+rVV10", "before_relaxation": {"source": "a calculated one from the Alexandria database", "space_group": "C2/m", "cell": {"a": 16.571, "b": 4.597, "c": 9.907, "beta": 93.16}, "sites": [["K", "4i", 0.173, 0, 0.3009], ["Li", "4i", 0.1977, 0, 0.9289], ["Sn", "4i", 0.4429, 0, 0.2368], ["Te", "4i", 0.1538, 0, 0.6521], ["Te", "4i", 0.3676, 0, 0.9649]]}}, "notes_on_the_results": {"notes": ["The crystal's relaxation moved far from the starting structure.", "Through its 4 Te, Li shares edges with 2 Li and 2 Sn, and corners with 2 Li (Li–Te–Li 105°) and 1 Sn. Through its 3 Te, Sn shares edges with 2 Li, and corners with 1 Li and 2 Sn (Sn–Te–Sn 96°). That count leaves out K.", "The crystal's strongest bonds, judged by their lengths, formed layers before its relaxation, and now form a three-dimensional network. A bond that joins them, Sn–Sn, has shortened from 5.45 to 3.11 Å.", "Started from a learned potential's guess instead, DFT relaxes the crystal into another form, which isn't clearly lower.", "No moments survive from a start with parallel spins.", "The band gap is indirect, from a point near k = (0.63, 0.19, −0.6) to a point near k = (1.07, 0, −0.29). At their nearest, the two edges' k-points lie 0.30 Å⁻¹ apart. The least direct gap lies at a point near k = (0.91, 0, −0.62). Here k is in the reciprocal axes of the conventional cell."], "on_the_method": {"known_error": "On compounds with a large volume per atom in our tests, it missed measured formation enthalpies by 0.06 eV per atom and volumes by 1.7% on average. Its competing phases and elements may have used any of our builds. Put on one zero, their energies agreed within 0.13 meV per atom in nine of ten, but about one magnetic run in fifty ended in another state."}}, "run_times": {"relaxation_and_ground_state": ["The learned potential PET-MAD, first guess at the structure, which DFT may not use (10 atoms): 23 s on 4 vCPUs (Intel Xeon).", "r²SCAN+rVV10 single point, 3 runs (10 atoms): from 15 s (24 k-points) to 30 s (30 k-points, spin-polarised) on 4 vCPUs (Intel Xeon), summing to 74 s.", "r²SCAN+rVV10 single point (10 atoms, 120 k-points): 11 s on 16 vCPUs (Intel Xeon).", "r²SCAN+rVV10 relaxation, 5 runs (10 atoms): from 10 s (30 k-points, 2 steps) to 21 s (30 k-points, 12 steps) on 16 vCPUs (Intel Xeon), summing to 82 s.", "r²SCAN+rVV10 relaxation (10 atoms, 24 k-points, 2 steps): 19 s on 4 vCPUs (Intel Xeon).", "r²SCAN+rVV10 single point with band energies, 2 runs (10 atoms, 36 k-points): 8 s (bands at 45 k-points) and 12 s (bands at 84 k-points) on 16 vCPUs (Intel Xeon).", "r²SCAN+rVV10 single point with band energies, 2 runs (10 atoms, 36 k-points): 20 s (bands at 26 k-points) and 27 s (bands at 20 k-points) on 4 vCPUs (Intel Xeon).", "r²SCAN+rVV10+SOC single point with band energies (10 atoms, 24 k-points, bands at 14 k-points): 12 s on 16 vCPUs (Intel Xeon).", "Together these used 44 vCPU-minutes."]}}